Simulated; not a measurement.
{"material": "amorphous SiO₂/largely crystalline HfO₂ with an oxide layer of 50% Ge and 50% Y", "family": "dipole layers between amorphous silica and largely crystalline hafnia", "design": {"dopant": "Y", "codopant": "Ge", "share": 50}, "added_cations_1e14_per_cm2": {"Ge": 3.63, "Y": 3.63}, "method": "Learned potentials made this structure. NEP89 quenched the two films, and PET-MAD relaxed them, and then, with every mass set to 25 u, melted the middle of the stack at 5000 K, held it at 3200 K for 4.5 ps, cooled it to 1400 K in 9 ps and then to 100 K, and relaxed it. r²SCAN at 500 eV (PAW, Γ point, dipole correction) then relaxed it for up to 12 steps, towards 0.12 eV/Å. Atoms tagged 0 stayed where the potentials put them, and those tagged 2 moved as one body. The undoped stacks' and crystalline oxides' values were calculated beforehand in the DFT code, with the same PAW files. A threshold shift is the vacuum step of a blank, which is the same stack with a layer of HfO₂, less this stack's.", "check_against_measurements": "This method missed its check: for six elements, differences between mean shifts were 0.32 V off, where 0.25 was allowed and predicting no change gives 0.44. That supports a large change's direction, and not its size. The other quantities are unchecked. No measured shift was compared for Ge. Measured with Y alone, in other stacks: −0.14 V for 0.1 nm of its oxide, and −0.22 V for 0.7 nm (Zheng et al., IEEE Transactions on Electron Devices, 2022).", "limits": "There is no silicon channel, gate metal or fixed charge, and the layer was put at the interface by hand. The potentials have no explicit long-range electrostatics. PET-MAD's energies favour large dipoles more than r²SCAN's do, so it probably exaggerates differences between layers. The slab's free faces can set its gap. The melt's height is fixed by an assumed volume for each oxide, which the added thickness mostly repeats.", "note": "This is one small glass. Its step scatters from glass to glass by 0.6 to 1.2 V, depending on the layer, so only the mean of many is a prediction. A state's shares are as the DFT code divides it among the atoms, and another division would give other shares.", "zero_of_the_shifts": "The blank only adds HfO₂ to HfO₂, which should shift nothing, yet its vacuum step lies 0.26 ± 0.05 V from that of the stack with no layer, for an unknown cause. So the zero of these shifts is unsure by about that much, and those from the blank were mostly more negative than the measured ones. This layer's mean shift is negative from the blank and positive from the stack with no layer, so the calculation doesn't show which way it moves a threshold.", "threshold_shift_of_all_cells_V": {"mean": -0.162, "standard_error": 0.073, "cells": 127, "mean_from_the_stack_with_no_layer": 0.098}, "r2SCAN": {"vacuum_step_hafnia_less_silica_eV": -2.24, "slab_gap_eV": 3.793, "highest_filled_state_shares": {"O": 0.96, "Si": 0.01, "Hf": 0.01, "Ge": 0.01, "Y": 0.01}, "lowest_empty_state_shares": {"O": 0.39, "Si": 0.0, "Hf": 0.61, "Ge": 0.0, "Y": 0.0}, "threshold_shift_V": 0.74, "largest_force_left_eV_per_angstrom": 0.106, "dopants": {"Ge": {"effective_coordination_number": 4.14, "oxygen_bond_angstrom": 1.781, "share_of_its_oxygens_on_Si": 0.07, "share_of_its_oxygens_on_Hf": 0.6}, "Y": {"effective_coordination_number": 5.35, "oxygen_bond_angstrom": 2.249, "share_of_its_oxygens_on_Si": 0.41, "share_of_its_oxygens_on_Hf": 0.47}}, "Si_O_Si_bridges": 44, "oxygens_on_one_Si": 8, "O_O_bonds": 0}, "structure_from_the_learned_potentials": {"cell_angstrom": [10.5, 10.5, 29.0], "elements": "O Si O O O O Si O O O Si O O O Si O O Si O Si O Si O O O Si O Si Si O Si Si O O O O Si O O O O O Si O O O O O Si Si Si Si O O O O O O O O Si O O Si Si Si O O Si O Si O O Hf O Hf Hf Hf Hf O Hf O Hf Hf O O Hf O Hf O Hf O Hf O O Hf O O O Hf O Hf O O O O O O O O O O Hf O O O O O O O O O O O Hf Hf Hf O Hf O O Hf O O O O Hf O Hf O Hf O O O O Ge O O O Y Y Y O O O O Ge O O O Y Ge O O Ge O", "tags": "0101000010011010010001010111010000100011110111101101010110111110100100111122112212211212121122221111122122211221212221111222122111121211122221211111111111111111111111", "positions_angstrom": [[2.121, 7.28, 5.29], [6.657, 9.119, 9.899], [10.264, 1.556, 8.025], [5.807, 6.272, 11.116], [2.691, 8.242, 7.779], [8.355, 8.876, 6.844], [4.831, 10.38, 6.174], [0.05, 10.174, 6.064], [6.512, 4.176, 13.092], [6.27, 8.581, 8.412], [0.687, 0.964, 6.801], [2.961, 8.805, 10.684], [1.315, 2.696, 10.1], [10.127, 7.461, 5.661], [1.638, 8.108, 11.218], [0.096, 8.623, 8.077], [5.405, 4.219, 6.44], [5.0, 5.199, 10.215], [1.073, 3.748, 7.63], [0.381, 2.865, 8.784], [3.674, 9.359, 5.595], [8.987, 3.918, 10.666], [3.021, 3.514, 5.767], [7.624, 8.001, 10.646], [0.8, 4.905, 5.306], [8.88, 6.996, 13.887], [7.499, 6.593, 13.051], [5.682, 3.09, 12.242], [0.868, 6.426, 5.874], [5.384, 3.694, 10.736], [1.425, 3.586, 6.054], [3.498, 0.993, 8.396], [4.831, 1.484, 5.699], [4.603, 10.494, 7.766], [7.353, 0.108, 9.902], [6.742, 6.724, 6.682], [9.913, 8.779, 6.614], [4.023, 2.496, 7.998], [3.537, 0.734, 9.99], [2.065, 4.227, 12.341], [8.757, 0.133, 12.001], [8.221, 5.333, 10.801], [6.857, 8.356, 6.926], [3.464, 5.535, 10.608], [1.969, 6.953, 12.325], [9.653, 3.847, 9.208], [3.986, 5.524, 13.326], [1.055, 6.288, 7.492], [2.892, 5.62, 12.13], [7.357, 6.568, 11.389], [1.317, 7.613, 8.382], [9.85, 9.563, 12.562], [0.813, 2.128, 5.651], [8.149, 2.526, 10.735], [2.126, 0.716, 7.544], [9.235, 9.532, 17.997], [1.196, 1.763, 12.569], [6.137, 9.443, 5.93], [4.357, 2.701, 13.08], [1.133, 7.263, 9.934], [3.911, 10.044, 11.081], [10.123, 3.801, 11.802], [8.675, 7.834, 15.25], [5.452, 5.758, 7.053], [7.687, 1.057, 11.183], [3.242, 7.932, 6.262], [4.287, 6.706, 6.446], [5.372, 9.379, 10.81], [4.372, 2.923, 6.455], [5.309, 5.519, 8.66], [1.077, 3.069, 11.696], [0.679, 9.351, 11.666], [3.215, 1.562, 15.43], [5.807, 5.572, 14.44], [2.381, 3.384, 21.689], [4.132, 4.799, 22.175], [3.91, 5.812, 17.841], [9.118, 3.247, 19.576], [4.131, 10.046, 22.188], [5.886, 5.911, 21.895], [5.852, 8.682, 19.493], [9.38, 3.381, 21.693], [0.631, 4.796, 22.175], [2.618, 8.36, 19.591], [4.336, 7.289, 19.354], [2.381, 0.659, 21.892], [7.625, 5.924, 18.162], [4.13, 8.672, 23.66], [9.173, 8.394, 19.68], [7.628, 3.423, 23.648], [9.223, 9.653, 15.891], [7.872, 0.44, 16.287], [9.382, 2.13, 23.277], [2.381, 8.632, 21.705], [4.128, 3.427, 23.646], [0.632, 10.044, 22.188], [5.88, 10.36, 18.314], [7.446, 7.295, 19.696], [0.588, 9.419, 20.001], [2.604, 3.298, 19.482], [2.392, 9.576, 18.054], [7.633, 4.796, 22.178], [0.631, 6.23, 23.706], [9.052, 3.163, 15.493], [4.132, 0.988, 23.705], [5.879, 3.386, 21.691], [5.879, 8.634, 21.705], [0.606, 4.35, 19.823], [4.396, 2.314, 18.895], [0.632, 0.986, 23.707], [0.634, 3.425, 23.646], [4.88, 9.883, 15.888], [2.382, 7.377, 23.284], [5.803, 5.072, 18.278], [7.637, 6.23, 23.709], [9.381, 0.653, 21.897], [5.884, 0.659, 21.895], [4.119, 4.552, 20.092], [7.657, 4.684, 19.998], [7.251, 5.119, 16.004], [1.834, 6.639, 18.783], [9.383, 5.909, 21.891], [9.38, 8.63, 21.704], [4.132, 6.232, 23.704], [5.915, 3.421, 19.532], [7.63, 10.044, 22.19], [5.882, 2.134, 23.276], [9.464, 8.001, 12.762], [0.664, 0.182, 18.337], [7.69, 9.824, 20.048], [6.08, 2.482, 15.264], [2.382, 2.135, 23.274], [4.114, 9.728, 20.119], [2.38, 5.911, 21.89], [6.407, 7.773, 17.51], [9.294, 4.52, 18.022], [7.69, 0.71, 18.341], [7.632, 0.985, 23.71], [9.383, 7.377, 23.284], [0.632, 8.672, 23.66], [5.883, 7.38, 23.286], [9.721, 5.635, 14.094], [7.627, 8.671, 23.662], [9.678, 6.824, 18.582], [5.787, 7.511, 14.729], [7.365, 3.292, 16.045], [0.453, 0.114, 16.377], [0.483, 5.629, 16.475], [6.408, 1.532, 12.155], [3.22, 3.733, 14.67], [3.901, 0.636, 17.526], [1.162, 1.247, 14.595], [1.936, 1.633, 18.628], [4.489, 5.006, 15.892], [7.436, 2.048, 19.985], [1.061, 3.45, 14.923], [10.225, 4.499, 15.345], [7.254, 2.775, 17.761], [3.747, 7.446, 16.736], [9.674, 1.515, 18.769], [5.002, 0.81, 14.168], [5.223, 8.208, 16.204], [3.809, 10.432, 12.617], [10.119, 10.128, 14.063], [0.46, 5.556, 18.263], [2.481, 4.364, 17.838]]}, "structure_after_r2SCAN": {"cell_angstrom": [10.5, 10.5, 29.0], "elements": "O Si O O O O Si O O O Si O O O Si O O Si O Si O Si O O O Si O Si Si O Si Si O O O O Si O O O O O Si O O O O O Si Si Si Si O O O O O O O O Si O O Si Si Si O O Si O Si O O Hf O Hf Hf Hf Hf O Hf O Hf Hf O O Hf O Hf O Hf O Hf O O Hf O O O Hf O Hf O O O O O O O O O O Hf O O O O O O O O O O O Hf Hf Hf O Hf O O Hf O O O O Hf O Hf O Hf O O O O Ge O O O Y Y Y O O O O Ge O O O Y Ge O O Ge O", "tags": "0101000010011010010001010111010000100011110111101101010110111110100100111122112212211212121122221111122122211221212221111222122111121211122221211111111111111111111111", "positions_angstrom": [[2.121, 7.28, 5.29], [6.618, 9.116, 9.892], [10.264, 1.556, 8.025], [5.748, 6.233, 11.116], [2.691, 8.242, 7.779], [8.355, 8.876, 6.844], [4.831, 10.38, 6.174], [0.05, 10.174, 6.064], [6.468, 4.132, 13.019], [6.27, 8.581, 8.412], [0.687, 0.964, 6.801], [2.943, 8.779, 10.659], [1.313, 2.714, 10.091], [10.127, 7.461, 5.661], [1.62, 8.087, 11.193], [0.096, 8.623, 8.077], [5.405, 4.219, 6.44], [4.946, 5.172, 10.19], [1.073, 3.748, 7.63], [0.381, 2.865, 8.784], [3.674, 9.359, 5.595], [8.94, 3.9, 10.628], [3.021, 3.514, 5.767], [7.566, 7.986, 10.639], [0.8, 4.905, 5.306], [8.844, 6.954, 13.814], [7.448, 6.555, 13.009], [5.616, 3.049, 12.188], [0.868, 6.426, 5.874], [5.322, 3.66, 10.687], [1.425, 3.586, 6.054], [3.498, 0.993, 8.396], [4.831, 1.484, 5.699], [4.603, 10.494, 7.766], [7.299, 0.107, 9.846], [6.742, 6.724, 6.682], [9.913, 8.779, 6.614], [4.023, 2.496, 7.998], [3.523, 0.726, 9.988], [1.987, 4.212, 12.328], [8.706, 0.089, 11.919], [8.173, 5.318, 10.75], [6.857, 8.356, 6.926], [3.402, 5.506, 10.564], [1.933, 6.941, 12.312], [9.636, 3.835, 9.189], [3.931, 5.471, 13.251], [1.055, 6.288, 7.492], [2.822, 5.591, 12.08], [7.301, 6.541, 11.348], [1.317, 7.613, 8.382], [9.796, 9.515, 12.472], [0.813, 2.128, 5.651], [8.099, 2.512, 10.686], [2.126, 0.716, 7.544], [9.032, 9.471, 17.848], [1.12, 1.713, 12.496], [6.137, 9.443, 5.93], [4.288, 2.656, 13.016], [1.11, 7.234, 9.923], [3.874, 10.028, 11.07], [10.055, 3.764, 11.782], [8.611, 7.796, 15.166], [5.452, 5.758, 7.053], [7.637, 1.044, 11.128], [3.242, 7.932, 6.262], [4.287, 6.706, 6.446], [5.346, 9.378, 10.822], [4.372, 2.923, 6.455], [5.309, 5.519, 8.66], [1.016, 3.051, 11.675], [0.651, 9.33, 11.617], [3.138, 1.514, 15.382], [5.731, 5.556, 14.31], [2.149, 3.279, 21.551], [3.899, 4.693, 22.037], [3.739, 5.745, 17.669], [8.881, 3.17, 19.424], [3.899, 9.94, 22.05], [5.654, 5.805, 21.757], [5.628, 8.591, 19.347], [9.148, 3.275, 21.555], [0.399, 4.69, 22.037], [2.383, 8.266, 19.444], [4.109, 7.218, 19.203], [2.149, 0.553, 21.754], [7.399, 5.855, 18.037], [3.898, 8.566, 23.522], [8.952, 8.342, 19.538], [7.395, 3.318, 23.51], [9.054, 9.659, 15.765], [7.644, 0.387, 16.141], [9.15, 2.024, 23.139], [2.148, 8.527, 21.567], [3.896, 3.321, 23.508], [0.4, 9.938, 22.05], [5.679, 10.278, 18.193], [7.232, 7.238, 19.561], [0.364, 9.332, 19.879], [2.407, 3.242, 19.314], [2.142, 9.474, 17.905], [7.401, 4.691, 22.04], [0.399, 6.125, 23.568], [8.915, 3.115, 15.363], [3.9, 0.882, 23.567], [5.646, 3.28, 21.553], [5.647, 8.528, 21.567], [0.402, 4.269, 19.661], [4.204, 2.222, 18.78], [0.4, 0.881, 23.569], [0.402, 3.319, 23.508], [4.662, 9.815, 15.791], [2.15, 7.272, 23.146], [5.606, 4.986, 18.159], [7.405, 6.124, 23.571], [9.149, 0.548, 21.759], [5.651, 0.553, 21.757], [3.911, 4.471, 19.97], [7.434, 4.605, 19.88], [7.132, 5.098, 15.92], [1.63, 6.519, 18.659], [9.15, 5.803, 21.753], [9.147, 8.524, 21.566], [3.899, 6.126, 23.566], [5.695, 3.341, 19.411], [7.398, 9.938, 22.052], [5.65, 2.029, 23.138], [9.426, 7.946, 12.674], [0.457, 0.126, 18.226], [7.475, 9.752, 19.915], [5.919, 2.509, 15.205], [2.15, 2.029, 23.136], [3.876, 9.641, 19.97], [2.148, 5.805, 21.752], [6.148, 7.674, 17.381], [9.076, 4.472, 17.897], [7.479, 0.636, 18.216], [7.4, 0.879, 23.572], [9.151, 7.271, 23.146], [0.4, 8.566, 23.522], [5.651, 7.274, 23.148], [9.682, 5.593, 14.006], [7.395, 8.565, 23.524], [9.469, 6.774, 18.463], [5.655, 7.5, 14.588], [7.252, 3.27, 15.947], [0.228, 0.187, 16.28], [0.365, 5.499, 16.391], [6.36, 1.502, 12.106], [3.146, 3.68, 14.622], [3.686, 0.542, 17.44], [1.146, 1.131, 14.489], [1.747, 1.536, 18.558], [4.403, 5.014, 15.774], [7.202, 1.959, 19.859], [0.969, 3.34, 14.837], [10.135, 4.398, 15.221], [7.139, 2.73, 17.664], [3.508, 7.382, 16.569], [9.457, 1.431, 18.682], [4.952, 0.778, 14.137], [4.992, 8.134, 16.049], [3.736, 10.402, 12.608], [10.034, 10.072, 13.977], [0.21, 5.499, 18.156], [2.418, 4.226, 17.635]]}, "run_times": ["melt and quench of 2 cells with the learned potential PET-MAD, 64 runs (166 atoms): 2,985 to 5,822 s each on 4 vCPUs (AMD EPYC, Intel Xeon).", "r²SCAN relaxation, 128 runs (166 atoms): 103 to 894 s each on 16 vCPUs (AMD EPYC, Intel Xeon).", "HSE06 single point, 4 runs (166 atoms): 470 to 863 s each on 16 vCPUs (AMD EPYC, Intel Xeon)."]}